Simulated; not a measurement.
{"series": "on α-cristobalite SiO₂(101) with 4.9 single silanols per nm²: first SiL₄ binds at O–H and loses L as HL; and in this step N₂H₄ replaces the grafted group's L with NHNH₂, releasing HL", "what_changes": "the ligand L", "about": "These values are gathered from the members' own records, and the series may have further members that aren't given here. A pair of members is compared in the methods that have both. The methods disagree on it if two put it in opposite orders, each by more than any stated margin, and it's otherwise too close to tell if one is within that margin. Signs are counted likewise. A percentage is null where the mean size is within the margin. Agreement between methods doesn't show that they're right.", "quantities": [{"quantity": "the barrier from the lowest earlier minimum on the surface to the saddle, in eV", "methods_and_checks": ["Plane-wave PAW DFT on slabs in VASP 6.6.1, with no zero-point terms. A learned potential proposed the structures, r²SCAN+rVV10 converged them, and any other method is a single point on those. This sort of step missed our check against measurements. Against 4 measured apparent activation energies, of silanes with silica's OH and of water with Al–CH₃, with zero-point terms added, r²SCAN+rVV10 was off by 0.27 eV on average (31% of their mean size), and too low in 2. On the same structures the error was 0.26 eV (30%) in HSE06-D3(BJ), 0.28 eV (33%) in rev-vdW-DF2, 0.48 eV (56%) in RPBE. Of 5 differences over 0.3 eV between those cases, r²SCAN+rVV10 had the right sign in 3, and was off by 0.45 eV (55%) on average. One reference was measured in supercritical CO₂, and one is our slope through two measured rates. No barrier of a metal precursor, or on a nitride, was checked. As a rough test of energies, one molecule's ligand exchanges in r²SCAN+rVV10 released this share of a whole cycle's measured heat, which includes the film's condensation: 72% for Al₂O₃. These checks, and any counts of repeated searches, are from calculations in our DFT code, another code. On our DFT code's structures for 81 cases, VASP's barriers and energies differed from that code's by a mean 0.016 eV in r²SCAN+rVV10 (1.4% of their mean size), by 0.009 eV or less in HSE06-D3(BJ) and RPBE (under 1%), and by 0.031 eV in rev-vdW-DF2 (3%). In the 38 quickest of 64 cases that were repeated whole, r²SCAN+rVV10's values differed by a median 0.013 eV (1%). But three of those searches ended with another path or site, and had values up to fourfold, or 1.5 eV, apart. RPBE has no dispersion term, so can put a state that dispersion binds, as it does a large adsorbed molecule, far too high. The methods' agreement is therefore also counted without it. A value “on a cluster” is a hybrid's on the slab, corrected to the named method on a cluster that is cut from it, and so isn't independent of that hybrid's."], "members": [{"member": "Cl", "note": "Its own record lists a doubt.", "r²SCAN+rVV10": 0.7, "CCSD(T) on a cluster": 0.97, "HSE06-D3(BJ)": 0.78, "rev-vdW-DF2": 0.69, "RPBE": 0.86, "ωB97M-V on a cluster": 0.95}, {"member": "OEt", "note": "Its own record lists a doubt.", "r²SCAN+rVV10": 1.33, "CCSD(T) on a cluster": 1.54, "HSE06-D3(BJ)": 1.44, "rev-vdW-DF2": 1.25, "RPBE": 1.44, "ωB97M-V on a cluster": 1.51}], "agreement": {"margin": 0.03, "all methods but CCSD(T) on a cluster and RPBE and ωB97M-V on a cluster": {"on_each_member's_sign": {"agree": 2, "disagree": 0}, "on_each_pair's_order": {"agree": 1, "disagree": 0}}, "all methods": {"on_each_member's_sign": {"agree": 2, "disagree": 0}, "on_each_pair's_order": {"agree": 1, "disagree": 0}}, "HSE06-D3(BJ) against r²SCAN+rVV10": {"on_each_member's_sign": {"agree": 2, "disagree": 0}, "on_each_pair's_order": {"agree": 1, "disagree": 0}, "mean_difference": 0.095, "mean_absolute_difference_as_percent_of_the_mean_size": 9.4, "mean_absolute_difference_in_changes_between_members_as_percent_of_their_mean_size": 4.8}, "rev-vdW-DF2 against r²SCAN+rVV10": {"on_each_member's_sign": {"agree": 2, "disagree": 0}, "on_each_pair's_order": {"agree": 1, "disagree": 0}, "mean_difference": -0.045, "mean_absolute_difference_as_percent_of_the_mean_size": 4.4, "mean_absolute_difference_in_changes_between_members_as_percent_of_their_mean_size": 11.1}, "CCSD(T) on a cluster against r²SCAN+rVV10": {"on_each_member's_sign": {"agree": 2, "disagree": 0}, "on_each_pair's_order": {"agree": 1, "disagree": 0}, "mean_difference": 0.24, "mean_absolute_difference_as_percent_of_the_mean_size": 23.6, "mean_absolute_difference_in_changes_between_members_as_percent_of_their_mean_size": 9.5}, "RPBE against r²SCAN+rVV10": {"on_each_member's_sign": {"agree": 2, "disagree": 0}, "on_each_pair's_order": {"agree": 1, "disagree": 0}, "mean_difference": 0.135, "mean_absolute_difference_as_percent_of_the_mean_size": 13.3, "mean_absolute_difference_in_changes_between_members_as_percent_of_their_mean_size": 7.9}, "ωB97M-V on a cluster against r²SCAN+rVV10": {"on_each_member's_sign": {"agree": 2, "disagree": 0}, "on_each_pair's_order": {"agree": 1, "disagree": 0}, "mean_difference": 0.215, "mean_absolute_difference_as_percent_of_the_mean_size": 21.2, "mean_absolute_difference_in_changes_between_members_as_percent_of_their_mean_size": 11.1}}}, {"quantity": "the largest rise on the whole way from the reactants to the products, any desorption included, in eV", "methods_and_checks": ["Plane-wave PAW DFT on slabs in VASP 6.6.1, with no zero-point terms. A learned potential proposed the structures, r²SCAN+rVV10 converged them, and any other method is a single point on those. This sort of step missed our check against measurements. Against 4 measured apparent activation energies, of silanes with silica's OH and of water with Al–CH₃, with zero-point terms added, r²SCAN+rVV10 was off by 0.27 eV on average (31% of their mean size), and too low in 2. On the same structures the error was 0.26 eV (30%) in HSE06-D3(BJ), 0.28 eV (33%) in rev-vdW-DF2, 0.48 eV (56%) in RPBE. Of 5 differences over 0.3 eV between those cases, r²SCAN+rVV10 had the right sign in 3, and was off by 0.45 eV (55%) on average. One reference was measured in supercritical CO₂, and one is our slope through two measured rates. No barrier of a metal precursor, or on a nitride, was checked. As a rough test of energies, one molecule's ligand exchanges in r²SCAN+rVV10 released this share of a whole cycle's measured heat, which includes the film's condensation: 72% for Al₂O₃. These checks, and any counts of repeated searches, are from calculations in our DFT code, another code. On our DFT code's structures for 81 cases, VASP's barriers and energies differed from that code's by a mean 0.016 eV in r²SCAN+rVV10 (1.4% of their mean size), by 0.009 eV or less in HSE06-D3(BJ) and RPBE (under 1%), and by 0.031 eV in rev-vdW-DF2 (3%). In the 38 quickest of 64 cases that were repeated whole, r²SCAN+rVV10's values differed by a median 0.013 eV (1%). But three of those searches ended with another path or site, and had values up to fourfold, or 1.5 eV, apart. RPBE has no dispersion term, so can put a state that dispersion binds, as it does a large adsorbed molecule, far too high. The methods' agreement is therefore also counted without it. A value “on a cluster” is a hybrid's on the slab, corrected to the named method on a cluster that is cut from it, and so isn't independent of that hybrid's."], "members": [{"member": "Cl", "note": "Its own record lists a doubt.", "r²SCAN+rVV10": 1.03, "CCSD(T) on a cluster": 1.01, "HSE06-D3(BJ)": 1.04, "rev-vdW-DF2": 0.99, "RPBE": 0.86, "ωB97M-V on a cluster": 1.03}, {"member": "OEt", "note": "Its own record lists a doubt.", "r²SCAN+rVV10": 1.49, "CCSD(T) on a cluster": 1.54, "HSE06-D3(BJ)": 1.44, "rev-vdW-DF2": 1.38, "RPBE": 1.44, "ωB97M-V on a cluster": 1.51}], "agreement": {"margin": 0.03, "all methods but CCSD(T) on a cluster and RPBE and ωB97M-V on a cluster": {"on_each_member's_sign": {"agree": 2, "disagree": 0}, "on_each_pair's_order": {"agree": 1, "disagree": 0}}, "all methods": {"on_each_member's_sign": {"agree": 2, "disagree": 0}, "on_each_pair's_order": {"agree": 1, "disagree": 0}}, "HSE06-D3(BJ) against r²SCAN+rVV10": {"on_each_member's_sign": {"agree": 2, "disagree": 0}, "on_each_pair's_order": {"agree": 1, "disagree": 0}, "mean_difference": -0.02, "mean_absolute_difference_as_percent_of_the_mean_size": 2.4, "mean_absolute_difference_in_changes_between_members_as_percent_of_their_mean_size": 13.0}, "rev-vdW-DF2 against r²SCAN+rVV10": {"on_each_member's_sign": {"agree": 2, "disagree": 0}, "on_each_pair's_order": {"agree": 1, "disagree": 0}, "mean_difference": -0.075, "mean_absolute_difference_as_percent_of_the_mean_size": 6.0, "mean_absolute_difference_in_changes_between_members_as_percent_of_their_mean_size": 15.2}, "CCSD(T) on a cluster against r²SCAN+rVV10": {"on_each_member's_sign": {"agree": 2, "disagree": 0}, "on_each_pair's_order": {"agree": 1, "disagree": 0}, "mean_difference": 0.015, "mean_absolute_difference_as_percent_of_the_mean_size": 2.8, "mean_absolute_difference_in_changes_between_members_as_percent_of_their_mean_size": 15.2}, "RPBE against r²SCAN+rVV10": {"on_each_member's_sign": {"agree": 2, "disagree": 0}, "on_each_pair's_order": {"agree": 1, "disagree": 0}, "mean_difference": -0.11, "mean_absolute_difference_as_percent_of_the_mean_size": 8.7, "mean_absolute_difference_in_changes_between_members_as_percent_of_their_mean_size": 26.1}, "ωB97M-V on a cluster against r²SCAN+rVV10": {"on_each_member's_sign": {"agree": 2, "disagree": 0}, "on_each_pair's_order": {"agree": 1, "disagree": 0}, "mean_difference": 0.01, "mean_absolute_difference_as_percent_of_the_mean_size": 0.8, "mean_absolute_difference_in_changes_between_members_as_percent_of_their_mean_size": 4.3}}}, {"quantity": "the saddle's energy from the gas, in eV", "methods_and_checks": ["Plane-wave PAW DFT on slabs in VASP 6.6.1, with no zero-point terms. A learned potential proposed the structures, r²SCAN+rVV10 converged them, and any other method is a single point on those. This sort of step missed our check against measurements. Against 4 measured apparent activation energies, of silanes with silica's OH and of water with Al–CH₃, with zero-point terms added, r²SCAN+rVV10 was off by 0.27 eV on average (31% of their mean size), and too low in 2. On the same structures the error was 0.26 eV (30%) in HSE06-D3(BJ), 0.28 eV (33%) in rev-vdW-DF2, 0.48 eV (56%) in RPBE. Of 5 differences over 0.3 eV between those cases, r²SCAN+rVV10 had the right sign in 3, and was off by 0.45 eV (55%) on average. One reference was measured in supercritical CO₂, and one is our slope through two measured rates. No barrier of a metal precursor, or on a nitride, was checked. As a rough test of energies, one molecule's ligand exchanges in r²SCAN+rVV10 released this share of a whole cycle's measured heat, which includes the film's condensation: 72% for Al₂O₃. These checks, and any counts of repeated searches, are from calculations in our DFT code, another code. On our DFT code's structures for 81 cases, VASP's barriers and energies differed from that code's by a mean 0.016 eV in r²SCAN+rVV10 (1.4% of their mean size), by 0.009 eV or less in HSE06-D3(BJ) and RPBE (under 1%), and by 0.031 eV in rev-vdW-DF2 (3%). In the 38 quickest of 64 cases that were repeated whole, r²SCAN+rVV10's values differed by a median 0.013 eV (1%). But three of those searches ended with another path or site, and had values up to fourfold, or 1.5 eV, apart. RPBE has no dispersion term, so can put a state that dispersion binds, as it does a large adsorbed molecule, far too high. The methods' agreement is therefore also counted without it. A value “on a cluster” is a hybrid's on the slab, corrected to the named method on a cluster that is cut from it, and so isn't independent of that hybrid's."], "members": [{"member": "Cl", "note": "Its own record lists a doubt.", "r²SCAN+rVV10": -0.32, "CCSD(T) on a cluster": -0.02, "HSE06-D3(BJ)": -0.21, "rev-vdW-DF2": -0.28, "RPBE": 0.38, "ωB97M-V on a cluster": -0.04}, {"member": "OEt", "note": "Its own record lists a doubt.", "r²SCAN+rVV10": 0.41, "CCSD(T) on a cluster": 0.67, "HSE06-D3(BJ)": 0.57, "rev-vdW-DF2": 0.38, "RPBE": 1.17, "ωB97M-V on a cluster": 0.65}], "agreement": {"margin": 0.03, "all methods but CCSD(T) on a cluster and RPBE and ωB97M-V on a cluster": {"on_each_member's_sign": {"agree": 2, "disagree": 0}, "on_each_pair's_order": {"agree": 1, "disagree": 0}}, "all methods": {"on_each_member's_sign": {"agree": 1, "disagree": 1}, "on_each_pair's_order": {"agree": 1, "disagree": 0}}, "HSE06-D3(BJ) against r²SCAN+rVV10": {"on_each_member's_sign": {"agree": 2, "disagree": 0}, "on_each_pair's_order": {"agree": 1, "disagree": 0}, "mean_difference": 0.135, "mean_absolute_difference_as_percent_of_the_mean_size": 37.0, "mean_absolute_difference_in_changes_between_members_as_percent_of_their_mean_size": 6.8}, "rev-vdW-DF2 against r²SCAN+rVV10": {"on_each_member's_sign": {"agree": 2, "disagree": 0}, "on_each_pair's_order": {"agree": 1, "disagree": 0}, "mean_difference": 0.005, "mean_absolute_difference_as_percent_of_the_mean_size": 9.6, "mean_absolute_difference_in_changes_between_members_as_percent_of_their_mean_size": 9.6}, "CCSD(T) on a cluster against r²SCAN+rVV10": {"on_each_member's_sign": {"agree": 1, "disagree": 0, "too_close_to_tell": 1}, "on_each_pair's_order": {"agree": 1, "disagree": 0}, "mean_difference": 0.28, "mean_absolute_difference_as_percent_of_the_mean_size": 76.7, "mean_absolute_difference_in_changes_between_members_as_percent_of_their_mean_size": 5.5}, "RPBE against r²SCAN+rVV10": {"on_each_member's_sign": {"agree": 1, "disagree": 1}, "on_each_pair's_order": {"agree": 1, "disagree": 0}, "mean_difference": 0.73, "mean_absolute_difference_as_percent_of_the_mean_size": 200.0, "mean_absolute_difference_in_changes_between_members_as_percent_of_their_mean_size": 8.2}, "ωB97M-V on a cluster against r²SCAN+rVV10": {"on_each_member's_sign": {"agree": 2, "disagree": 0}, "on_each_pair's_order": {"agree": 1, "disagree": 0}, "mean_difference": 0.26, "mean_absolute_difference_as_percent_of_the_mean_size": 71.2, "mean_absolute_difference_in_changes_between_members_as_percent_of_their_mean_size": 5.5}}}, {"quantity": "the adsorption energy, in eV", "methods_and_checks": ["Plane-wave PAW DFT on slabs in VASP 6.6.1, with no zero-point terms. A learned potential proposed the structures, r²SCAN+rVV10 converged them, and any other method is a single point on those. This sort of step missed our check against measurements. Against 4 measured apparent activation energies, of silanes with silica's OH and of water with Al–CH₃, with zero-point terms added, r²SCAN+rVV10 was off by 0.27 eV on average (31% of their mean size), and too low in 2. On the same structures the error was 0.26 eV (30%) in HSE06-D3(BJ), 0.28 eV (33%) in rev-vdW-DF2, 0.48 eV (56%) in RPBE. Of 5 differences over 0.3 eV between those cases, r²SCAN+rVV10 had the right sign in 3, and was off by 0.45 eV (55%) on average. One reference was measured in supercritical CO₂, and one is our slope through two measured rates. No barrier of a metal precursor, or on a nitride, was checked. As a rough test of energies, one molecule's ligand exchanges in r²SCAN+rVV10 released this share of a whole cycle's measured heat, which includes the film's condensation: 72% for Al₂O₃. These checks, and any counts of repeated searches, are from calculations in our DFT code, another code. On our DFT code's structures for 81 cases, VASP's barriers and energies differed from that code's by a mean 0.016 eV in r²SCAN+rVV10 (1.4% of their mean size), by 0.009 eV or less in HSE06-D3(BJ) and RPBE (under 1%), and by 0.031 eV in rev-vdW-DF2 (3%). In the 38 quickest of 64 cases that were repeated whole, r²SCAN+rVV10's values differed by a median 0.013 eV (1%). But three of those searches ended with another path or site, and had values up to fourfold, or 1.5 eV, apart. RPBE has no dispersion term, so can put a state that dispersion binds, as it does a large adsorbed molecule, far too high. The methods' agreement is therefore also counted without it. A value “on a cluster” is a hybrid's on the slab, corrected to the named method on a cluster that is cut from it, and so isn't independent of that hybrid's."], "members": [{"member": "Cl", "note": "Its own record lists a doubt.", "r²SCAN+rVV10": -1.01, "CCSD(T) on a cluster": -0.99, "HSE06-D3(BJ)": -0.99, "rev-vdW-DF2": -0.97, "RPBE": -0.48, "ωB97M-V on a cluster": -0.99}, {"member": "OEt", "note": "Its own record lists a doubt.", "r²SCAN+rVV10": -0.91, "CCSD(T) on a cluster": -0.86, "HSE06-D3(BJ)": -0.87, "rev-vdW-DF2": -0.87, "RPBE": -0.27, "ωB97M-V on a cluster": -0.86}], "agreement": {"margin": 0.03, "all methods but CCSD(T) on a cluster and RPBE and ωB97M-V on a cluster": {"on_each_member's_sign": {"agree": 2, "disagree": 0}, "on_each_pair's_order": {"agree": 1, "disagree": 0}}, "all methods": {"on_each_member's_sign": {"agree": 2, "disagree": 0}, "on_each_pair's_order": {"agree": 1, "disagree": 0}}, "HSE06-D3(BJ) against r²SCAN+rVV10": {"on_each_member's_sign": {"agree": 2, "disagree": 0}, "on_each_pair's_order": {"agree": 1, "disagree": 0}, "mean_difference": 0.03, "mean_absolute_difference_as_percent_of_the_mean_size": 3.1, "mean_absolute_difference_in_changes_between_members_as_percent_of_their_mean_size": 20.0}, "rev-vdW-DF2 against r²SCAN+rVV10": {"on_each_member's_sign": {"agree": 2, "disagree": 0}, "on_each_pair's_order": {"agree": 1, "disagree": 0}, "mean_difference": 0.04, "mean_absolute_difference_as_percent_of_the_mean_size": 4.2, "mean_absolute_difference_in_changes_between_members_as_percent_of_their_mean_size": 0.0}, "CCSD(T) on a cluster against r²SCAN+rVV10": {"on_each_member's_sign": {"agree": 2, "disagree": 0}, "on_each_pair's_order": {"agree": 1, "disagree": 0}, "mean_difference": 0.035, "mean_absolute_difference_as_percent_of_the_mean_size": 3.6, "mean_absolute_difference_in_changes_between_members_as_percent_of_their_mean_size": 30.0}, "RPBE against r²SCAN+rVV10": {"on_each_member's_sign": {"agree": 2, "disagree": 0}, "on_each_pair's_order": {"agree": 1, "disagree": 0}, "mean_difference": 0.585, "mean_absolute_difference_as_percent_of_the_mean_size": 60.9, "mean_absolute_difference_in_changes_between_members_as_percent_of_their_mean_size": 110.0}, "ωB97M-V on a cluster against r²SCAN+rVV10": {"on_each_member's_sign": {"agree": 2, "disagree": 0}, "on_each_pair's_order": {"agree": 1, "disagree": 0}, "mean_difference": 0.035, "mean_absolute_difference_as_percent_of_the_mean_size": 3.6, "mean_absolute_difference_in_changes_between_members_as_percent_of_their_mean_size": 30.0}}}, {"quantity": "the reaction energy, in eV", "methods_and_checks": ["Plane-wave PAW DFT on slabs in VASP 6.6.1, with no zero-point terms. A learned potential proposed the structures, r²SCAN+rVV10 converged them, and any other method is a single point on those. This sort of step missed our check against measurements. Against 4 measured apparent activation energies, of silanes with silica's OH and of water with Al–CH₃, with zero-point terms added, r²SCAN+rVV10 was off by 0.27 eV on average (31% of their mean size), and too low in 2. On the same structures the error was 0.26 eV (30%) in HSE06-D3(BJ), 0.28 eV (33%) in rev-vdW-DF2, 0.48 eV (56%) in RPBE. Of 5 differences over 0.3 eV between those cases, r²SCAN+rVV10 had the right sign in 3, and was off by 0.45 eV (55%) on average. One reference was measured in supercritical CO₂, and one is our slope through two measured rates. No barrier of a metal precursor, or on a nitride, was checked. As a rough test of energies, one molecule's ligand exchanges in r²SCAN+rVV10 released this share of a whole cycle's measured heat, which includes the film's condensation: 72% for Al₂O₃. These checks, and any counts of repeated searches, are from calculations in our DFT code, another code. On our DFT code's structures for 81 cases, VASP's barriers and energies differed from that code's by a mean 0.016 eV in r²SCAN+rVV10 (1.4% of their mean size), by 0.009 eV or less in HSE06-D3(BJ) and RPBE (under 1%), and by 0.031 eV in rev-vdW-DF2 (3%). In the 38 quickest of 64 cases that were repeated whole, r²SCAN+rVV10's values differed by a median 0.013 eV (1%). But three of those searches ended with another path or site, and had values up to fourfold, or 1.5 eV, apart. RPBE has no dispersion term, so can put a state that dispersion binds, as it does a large adsorbed molecule, far too high. The methods' agreement is therefore also counted without it. A value “on a cluster” is a hybrid's on the slab, corrected to the named method on a cluster that is cut from it, and so isn't independent of that hybrid's."], "members": [{"member": "Cl", "note": "Its own record lists a doubt.", "r²SCAN+rVV10": -0.19, "HSE06-D3(BJ)": -0.15, "rev-vdW-DF2": -0.18, "RPBE": 0.09}, {"member": "OEt", "note": "Its own record lists a doubt. In RPBE another of its products lies lower.", "r²SCAN+rVV10": 0.38, "HSE06-D3(BJ)": 0.36, "rev-vdW-DF2": 0.35, "RPBE": 0.31}], "agreement": {"margin": 0.03, "all methods but RPBE": {"on_each_member's_sign": {"agree": 2, "disagree": 0}, "on_each_pair's_order": {"agree": 1, "disagree": 0}}, "all methods": {"on_each_member's_sign": {"agree": 1, "disagree": 1}, "on_each_pair's_order": {"agree": 1, "disagree": 0}}, "HSE06-D3(BJ) against r²SCAN+rVV10": {"on_each_member's_sign": {"agree": 2, "disagree": 0}, "on_each_pair's_order": {"agree": 1, "disagree": 0}, "mean_difference": 0.01, "mean_absolute_difference_as_percent_of_the_mean_size": 10.5, "mean_absolute_difference_in_changes_between_members_as_percent_of_their_mean_size": 10.5}, "rev-vdW-DF2 against r²SCAN+rVV10": {"on_each_member's_sign": {"agree": 2, "disagree": 0}, "on_each_pair's_order": {"agree": 1, "disagree": 0}, "mean_difference": -0.01, "mean_absolute_difference_as_percent_of_the_mean_size": 7.0, "mean_absolute_difference_in_changes_between_members_as_percent_of_their_mean_size": 7.0}, "RPBE against r²SCAN+rVV10": {"on_each_member's_sign": {"agree": 1, "disagree": 1}, "on_each_pair's_order": {"agree": 1, "disagree": 0}, "mean_difference": 0.105, "mean_absolute_difference_as_percent_of_the_mean_size": 61.4, "mean_absolute_difference_in_changes_between_members_as_percent_of_their_mean_size": 61.4}}}]}